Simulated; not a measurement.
{"formula": "MgAg6Au5", "space_group": "C2/m", "property": "Mössbauer parameters", "of": {"nucleus": "197Au"}, "method": {"name": "r²SCAN", "program": "dft", "known_error": "Those of linear gold(I) were 11 to 38% too small, and those of square-planar gold(III) up to 1.9 mm/s off, most of all where the measured one is near zero."}, "notes": ["Spin–orbit coupling is left out, which can move the gradients at and beside Au. In our tests it moved some heavy elements' by next to nothing, and Bi's in Bi₂Se₃ by over half."], "caution": "Some of these results are doubtful; see the notes after them.", "values": {"sites": {"Au1": {"isomer_shift_mm_per_s": null, "quadrupole_splitting_mm_per_s": 0.75, "Vzz_1e21_V_per_m2": 7.01, "asymmetry": 0.27, "Vzz_axis": "along a"}, "Au2": {"isomer_shift_mm_per_s": null, "quadrupole_splitting_mm_per_s": -0.74, "Vzz_1e21_V_per_m2": -6.79, "asymmetry": 0.36, "Vzz_axis": "along c"}, "Au3": {"isomer_shift_mm_per_s": null, "quadrupole_splitting_mm_per_s": -0.79, "Vzz_1e21_V_per_m2": -7.28, "asymmetry": 0.4, "Vzz_axis": "along b (towards a neighbouring Au)"}}}, "structure": {"cell": {"a": 9.734, "b": 8.668, "c": 5.017, "beta": 100.27}, "sites": [["Mg", "2a", 0, 0, 0], ["Ag", "4i", 0.2527, 0, 0.7511], ["Ag", "8j", 0.2486, 0.3336, 0.7503], ["Au", "2d", 0, 0.5, 0.5], ["Au", "4g", 0, 0.3272, 0], ["Au", "4h", 0, 0.1626, 0.5]], "relaxed_in": "r²SCAN", "starting_structure": "a calculated one from the Alexandria database"}, "ground_state": {"method": "r²SCAN", "program": "dft", "energy_above_hull_meV_per_atom": 36, "magnetic_order": "none"}, "notes_on_the_results": {"notes": ["The parameters are for atoms at rest. Velocities are for the γ ray of 77.3 keV. The splitting has the sign of eQVzz, for the ground level's tabulated quadrupole moment Q of +547 mb (Stone, IAEA, INDC(NDS)-0833, 2021). A site's number counts its element's sites in the structure's order.", "At Au1 the isomer shift comes out as +0.35 mm/s.", "At Au1, a coarser mesh of k-points changes the quadrupole splitting by 0.08 mm/s.", "At Au2 the isomer shift comes out as +0.93 mm/s.", "At Au2, a coarser mesh of k-points changes the quadrupole splitting by 0.07 mm/s.", "At Au3 the isomer shift comes out as +1.11 mm/s.", "At Au3, a coarser mesh of k-points changes the quadrupole splitting by 0.10 mm/s.", "By Löwdin's projections in the DFT code, Au1's d orbitals hold 9.79 electrons, and dxy + dx²−y² − (dxz + dyz)/2 − dz² is −0.01, with z along the axis of Vzz; Au2's d orbitals hold 9.80 electrons, and dxy + dx²−y² − (dxz + dyz)/2 − dz² is +0.01, with z along the axis of Vzz; Au3's d orbitals hold 9.79 electrons, and dxy + dx²−y² − (dxz + dyz)/2 − dz² is +0.01, with z along the axis of Vzz. These counts move charge from anions to cations, so they compare only between sites with like neighbours, and to about 0.03 electron. A positive imbalance makes Vzz more positive, but uneven p orbitals, which aren't counted, often outweigh it.", "The isomer shift is against a source in Pt, from the density at the nucleus by a straight line that is fitted to the measured shifts of 12 sites. It misses those by nearly a fifth of their range, so the shift isn't given as a value."]}, "run_times": {"this_property": ["r²SCAN single point with electric field gradients (12 atoms, 1,008 k-points): 73 s on 16 vCPUs (Intel Xeon).", "r²SCAN single point with electric field gradients on a coarser k-mesh as a check (12 atoms, 432 k-points): 70 s on 4 vCPUs (Intel Xeon).", "r²SCAN single point (12 atoms, 432 k-points): 19 s on 16 vCPUs (AMD EPYC).", "Together these used 29 vCPU-minutes."]}}